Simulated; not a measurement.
{"formula": "BiS2", "space_group": "C2/m", "property": "Seebeck coefficient against doping and temperature", "of": {"carriers": "holes"}, "method": {"name": "Boltzmann equation at a constant relaxation time, on r²SCAN's bands with spin–orbit coupling and without rVV10", "program": "The DFT code and BoltzTraP2 26.3.1", "known_error": "In our only tests with gaps over 1 eV in r²SCAN, on three oxides and TiCoSb, whose gaps reach 2.2 eV, it fell short of all 14 measured coefficients, typically by a third."}, "notes": ["BoltzTraP2 interpolated the bands from 590 k-points that symmetry leaves distinct, and misses further points near the edges by about 1 meV.", "Each mass is that of one parabolic band with as many holes and the same conductivity or Seebeck coefficient. Those are of the holes alone, and count the undoped crystal's own among them.", "The values without an axis are for grains of all orientations side by side. In so low a symmetry the axes are the conductivity's principal ones, which are found anew at each doping and temperature.", "While one sign of carrier conducts, the coefficient depends on how the relaxation time changes with energy, and not on its length. The second set of values has scattering in proportion to the density of states, which in doped crystals missed measurements by more, nearly always falling short, and sometimes had the wrong sign.", "Doping only moves the Fermi level in the static crystal's bands, which is crude at 10²¹ per cm³. Phonon drag and polarons are left out, and whether the crystal can be so doped or so heated isn't calculated.", "The remaining notes are on the crystal's structure and ground state.", "A crystal with this formula and space group has been made, but this one began from another, predicted structure, and needn't have the same arrangement of atoms.", "Without spin–orbit coupling, the gap in r²SCAN+rVV10 of a compound of Pb, Bi or Po can be far wider than the real one, as it is in PbTe and Bi₂Te₃.", "With spin–orbit coupling a gap in r²SCAN+rVV10 is usually too narrow, so it needn't be nearer the real one than the gap without."], "caution": "Some of these results are doubtful; see the notes after them.", "values": {"net_doping_per_cm3": [1e+18, 1e+19, 1e+20, 1e+21], "seebeck_coefficient_microvolt_per_K": {"300 K": [680, 482, 287, 112], "600 K": [760, 562, 364, 173], "900 K": [449, 597, 405, 210]}, "seebeck_coefficient_with_scattering_by_density_of_states_microvolt_per_K": {"300 K": [622, 425, 233, 75], "600 K": [713, 516, 320, 136], "900 K": [-202, 533, 369, 179]}, "seebeck_coefficient_by_axis_microvolt_per_K": {"best conducting": {"300 K": [671, 473, 278, 104], "600 K": [750, 552, 354, 164], "900 K": [413, 587, 396, 201]}, "second": {"300 K": [698, 500, 304, 126], "600 K": [776, 577, 380, 186], "900 K": [589, 611, 416, 219]}, "third": {"300 K": [691, 493, 298, 120], "600 K": [772, 574, 376, 184], "900 K": [247, 606, 419, 224]}}, "conductivity_over_relaxation_time_1e18_per_ohm_m_s": {"300 K": [0.029, 0.29, 2.9, 26], "600 K": [0.025, 0.25, 2.5, 23], "900 K": [0.031, 0.21, 2.1, 20]}, "conductivity_over_relaxation_time_by_axis_1e18_per_ohm_m_s": {"best conducting": {"300 K": [0.056, 0.56, 5.5, 47], "600 K": [0.044, 0.44, 4.4, 39], "900 K": [0.054, 0.37, 3.6, 33]}, "second": {"300 K": [0.024, 0.24, 2.4, 25], "600 K": [0.024, 0.24, 2.4, 23], "900 K": [0.029, 0.22, 2.2, 21]}, "third": {"300 K": [0.0068, 0.068, 0.68, 6.8], "600 K": [0.0064, 0.064, 0.64, 6.1], "900 K": [0.01, 0.059, 0.58, 5.6]}}, "undoped_seebeck_coefficient_microvolt_per_K": {"600 K": -316, "900 K": -207}, "undoped_seebeck_coefficient_with_scattering_by_density_of_states_microvolt_per_K": {"600 K": -846, "900 K": -569}, "undoped_seebeck_coefficient_by_axis_microvolt_per_K": {"best conducting": {"600 K": -346, "900 K": -246}, "second": {"600 K": -154, "900 K": -16}, "third": {"600 K": -500, "900 K": -363}}, "undoped_conductivity_over_relaxation_time_1e18_per_ohm_m_s": {"600 K": 0.00046, "900 K": 0.027}, "undoped_conductivity_over_relaxation_time_by_axis_1e18_per_ohm_m_s": {"best conducting": {"600 K": 0.00085, "900 K": 0.05}, "second": {"600 K": 0.00035, "900 K": 0.02}, "third": {"600 K": 0.00017, "900 K": 0.012}}, "undoped_carriers_of_each_sign_per_cm3": {"600 K": 6000000000000000.0, "900 K": 4.1e+17}, "fermi_level_below_the_valence_band_top_eV": {"300 K": [-0.14, -0.08, -0.02, 0.07], "600 K": [-0.34, -0.22, -0.1, 0.04], "900 K": [-0.54, -0.38, -0.2, 0.0]}, "conductivity_mass_in_electron_masses": {"300 K": [0.97, 0.97, 0.98, 1.1], "600 K": [1.1, 1.1, 1.1, 1.2], "900 K": [1.3, 1.3, 1.3, 1.4]}, "seebeck_mass_in_electron_masses": {"300 K": [4.2, 4.2, 4.2, 4.1], "600 K": [3.9, 3.9, 3.9, 3.8], "900 K": [3.6, 3.6, 3.6, 3.5]}, "highest_power_factor_over_relaxation_time_1e10_W_per_m_K2_s": {"300 K": 35, "600 K": 68, "900 K": 88}, "doping_at_that_power_factor_per_cm3": {"300 K": 6e+20, "600 K": 1e+21, "900 K": 1e+21}, "seebeck_coefficient_at_that_power_factor_microvolt_per_K": {"300 K": 151, "600 K": 173, "900 K": 210}, "gap_of_these_bands_eV": 1.1}, "structure": {"cell": {"a": 14.992, "b": 4.052, "c": 5.616, "beta": 110.62}, "sites": [["Bi", "4i", 0.1539, 0, 0.0991], ["S", "4i", 0.2122, 0, 0.7136], ["S", "4i", 0.4789, 0, 0.1613]], "relaxed_in": "r²SCAN+rVV10", "starting_structure": "a calculated one from the Alexandria database"}, "ground_state": {"method": "r²SCAN+rVV10", "program": "dft", "energy_above_hull_meV_per_atom": 48, "magnetic_order": "none"}, "notes_on_the_results": {"notes": ["The undoped crystal's own electrons and holes change the coefficient by 10 μV/K or more up to 10¹⁸ per cm³ at 900 K, and the second set's often at heavier doping and lower temperature too. Those values hang on the gap, and on giving electrons and holes the same relaxation time. r²SCAN usually makes a gap too narrow. HSE06 gives these bands a gap of 1.47 eV.", "The bands have a gap of 1.10 eV, against a gap of 1.36 eV without spin–orbit coupling.", "Within 0.3 eV of their top, the valence bands have maxima at a point near k = (0.96, 0.19, −0.29) (4 valleys), at a point near k = (0.99, 0.34, −0.5) (2 valleys, 0.01 eV lower), at Γ (one valley, 0.07 eV lower), at a point near k = (0.99, 0.24, −0.5) (2 valleys, 0.16 eV lower) and further off at other points. Here k is in the reciprocal axes of the conventional cell. Valleys with a barrier of under 15 meV between them count as one.", "The undoped values hang on the gap, and the coefficient above all on the assumption that electrons and holes have the same relaxation time. At 600 K they hold only for a perfect crystal, since a real one's defects can outnumber so few carriers. At 600 K the coefficient can be tens of μV/K off, since the sums count no state over 18 kT from the Fermi level. At 300 K the gap is too wide for the sums to give them.", "The highest power factor is sought among the dopings of 10¹⁷ to 10²¹ per cm³ that give the coefficient the carriers' own sign, and leave the Fermi level within 0.5 eV of the gap. At 600 and 900 K it is still rising at one of those limits.", "The remaining notes are on the crystal's structure and ground state.", "Another structure of this formula, one from the Materials Project in space group C2/m too but with its atoms arranged differently, lies 36 meV per atom below the crystal."]}, "run_times": {"this_property": ["r²SCAN single point, 2 runs (6 atoms): 5 s (64 k-points) and 6 s (243 k-points) on 4 vCPUs (AMD EPYC).", "r²SCAN single point with band energies, 4 runs (6 atoms, 64 k-points): from 5 s (bands at 41 k-points) to 8 s (bands at 67 k-points) on 4 vCPUs (AMD EPYC), summing to 26 s.", "r²SCAN+SOC single point with band energies, 3 runs (6 atoms, 64 k-points): from 10 s (bands at 70 k-points) to 29 s (bands at 297 k-points) on 16 vCPUs (AMD EPYC), summing to 61 s.", "BoltzTraP2, band interpolation and Boltzmann transport (6 atoms, 6 bands, 590 irreducible k-points): 8 s on 4 vCPUs (AMD EPYC).", "BoltzTraP2, band interpolation and search for valleys (6 atoms, 6 bands, 590 irreducible k-points): 5 s on 4 vCPUs (AMD EPYC).", "Together these used 20 vCPU-minutes."]}}